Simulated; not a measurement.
{"formula": "Hf2ON2", "space_group": "P1", "property": "band gap", "method": {"name": "HSE06, without phonons or spin–orbit coupling, but for the values that name the coupling", "program": "dft", "known_error": "In our tests on 150 semiconductors to which it gave 1 to 4 eV, HSE06 missed the measured gap by 0.3 eV on average, and was up to about 1 eV too narrow in ionic ones."}, "notes": ["HSE06's band edges were sought on its k-mesh, at points where the ground state's bands lie at or near their edges, and where its own levels pointed to a narrower gap. So a place that symmetry doesn't fix is usually taken from those bands, and is only rough.", "The change that spin–orbit coupling makes to the gap is from HSE06 made self-consistent with it.", "Coordinates of k are in the reciprocal axes of the conventional cell."], "caution": "The crystal's structure or ground state is in some doubt; see the notes after the results.", "structure": {"cell": {"a": 8.685, "b": 8.695, "c": 8.713, "alpha": 109.42, "beta": 109.41, "gamma": 109.45}, "sites": [["Hf", "1a", 0, 0, 0], ["Hf", "1a", 0.0088, 0.5004, 0.5115], ["Hf", "1a", 0.035, 0.3192, 0.7865], ["Hf", "1a", 0.2086, 0.0257, 0.7493], ["Hf", "1a", 0.2379, 0.7765, 0.0259], ["Hf", "1a", 0.248, 0.2856, 0.5373], ["Hf", "1a", 0.2938, 0.5398, 0.3222], ["Hf", "1a", 0.4663, 0.2545, 0.2869], ["Hf", "1a", 0.4872, 0.0717, 0.5678], ["Hf", "1a", 0.5033, 0.5752, 0.0769], ["Hf", "1a", 0.5313, 0.8235, 0.7955], ["Hf", "1a", 0.7201, 0.0291, 0.2481], ["Hf", "1a", 0.74, 0.2771, 0.029], ["Hf", "1a", 0.7614, 0.7867, 0.5317], ["Hf", "1a", 0.7819, 0.5367, 0.8233], ["Hf", "1a", 0.9604, 0.7484, 0.2815], ["O", "1a", 0.0176, 0.5163, 0.2604], ["O", "1a", 0.2032, 0.2513, 0.2644], ["O", "1a", 0.2937, 0.3209, 0.8064], ["O", "1a", 0.4962, 0.0143, 0.3146], ["O", "1a", 0.5102, 0.8214, 0.5187], ["O", "1a", 0.713, 0.2944, 0.2717], ["O", "1a", 0.7339, 0.74, 0.7622], ["O", "1a", 0.7861, 0.2765, 0.8027], ["N", "1a", 0.0071, 0.5563, 0.7633], ["N", "1a", 0.0182, 0.7979, 0.0791], ["N", "1a", 0.2151, 0.0132, 0.4887], ["N", "1a", 0.2335, 0.5436, 0.0713], ["N", "1a", 0.2685, 0.0314, 0.0096], ["N", "1a", 0.2846, 0.5588, 0.5775], ["N", "1a", 0.4757, 0.7737, 0.9913], ["N", "1a", 0.4797, 0.0464, 0.8064], ["N", "1a", 0.5221, 0.5122, 0.3037], ["N", "1a", 0.523, 0.3298, 0.5693], ["N", "1a", 0.6985, 0.5041, 0.0214], ["N", "1a", 0.7604, 0.8285, 0.3087], ["N", "1a", 0.8016, 0.0632, 0.0527], ["N", "1a", 0.9726, 0.0566, 0.7723], ["N", "1a", 0.9774, 0.239, 0.5027], ["N", "1a", 0.9878, 0.7477, 0.5466]], "relaxed_in": "r²SCAN", "starting_structure": "a calculated one from the Materials Project"}, "values": {"band_gap_eV": 3.09, "gap_type": "indirect", "valence_top_at": "near k = (−0.43, 0.5, 0.33)", "conduction_bottom_at": "Γ", "least_direct_gap_eV": 3.12, "least_direct_gap_at": "Γ", "band_gap_with_spin_orbit_eV": 3.05, "least_direct_gap_with_spin_orbit_eV": 3.12}, "ground_state": {"method": "r²SCAN", "program": "dft", "energy_above_hull_meV_per_atom": 9, "band_gap_eV": 2.35, "band_gap_with_spin_orbit_eV": 2.33, "magnetic_order": "none"}, "notes_on_the_results": {"notes": ["The remaining notes are on the crystal's structure and ground state.", "The crystal lies 9 meV per atom above another structure of this formula, one from the Materials Project in space group P1 too but with its atoms arranged differently."]}, "run_times": {"this_property": ["HSE06 single point with band energies (40 atoms, 3×3×3 k-mesh, bands at 8 k-points): 4.3 min on 32 vCPUs (Intel Xeon).", "HSE06 single point with band energies (40 atoms, 8 k-points, bands at 1 k-point): 70 s on 16 vCPUs (Intel Xeon).", "HSE06+SOC single point with band energies (40 atoms, 8 k-points, bands at 1 k-point): 9.8 min on 32 vCPUs (Intel Xeon).", "Together these used 7.9 vCPU-hours."]}}